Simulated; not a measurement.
{"formula": "Mg3TaRh4", "space_group": "R-3m", "property": "optical response and colour of a metal", "method": {"name": "r²SCAN", "program": "dft", "known_error": "In our tests on 21 metals, its reflectance near 633 nm missed the measured one by 4 percentage points in the median, but by 19 to 28 in copper, TiN and AuAl₂, and in an earlier test by 38 in VN."}, "notes": ["The spectrum is that of independent particles, without local fields or spin–orbit coupling. The free electrons' damping isn't calculated, but taken as 0.1 eV. The transitions between bands are smeared by 0.1 eV, and their lifetimes, which would smooth peaks and dips, are left out.", "A reflectance is a flat surface's at normal incidence, and the colour is that of its mirror reflection in daylight. They and ε are means over polarisations. The film is free-standing and has that mean ε, and the sunlight is AM1.5G. The sphere is far smaller than the wavelength, and a value for a range is a mean over photon energy. The dip is the lowest clear local minimum from 390 to 750 nm, and its place is only rough.", "The lowest plasmon is taken as the first energy at which ε₁ rises through zero with an ε₂ under 2, or under 5 if that zero is sharp. The strongest peak of energy loss can lie far higher. Over 8 eV ε₁ often grazes zero, so the plasmon can be many eV wide, and another zero could have counted. Its energy hasn't been tested against measurement."], "caution": "The crystal's structure or ground state is in some doubt; see the notes after the results.", "values": {"unscreened_plasma_energy_of_free_electrons_eV": 3.97, "least_unscreened_plasma_energy_over_polarisations_eV": 3.57, "polarisation_of_plasmon_and_onset": "across c", "lowest_plasmon_eV": 16.03, "interband_onset_eV": null, "reflectance_percent": {"450 nm": 51, "550 nm": 49, "633 nm": 55, "650 nm": 56}, "permittivity_at_633_nm": {"ε1": -1.2, "ε2": 20}, "dip_in_reflectance": {"wavelength_nm": 390, "reflectance_percent": 46}, "interband_ε2": {"0.5 eV": 71, "0.75 eV": 63, "1 eV": 34, "1.25 eV": 24, "1.5 eV": 20, "2 eV": 19, "3 eV": 14, "5 eV": 10}, "plasmonic_quality_−ε1/ε2_at_633_nm": 0.06, "colour_CIELAB": {"L*": 77, "a*": 3, "b*": 1, "C*": 3}, "sunlight_absorbed_by_an_opaque_piece_percent": 42, "daylight_through_a_10_nm_film_percent": 25, "width_of_hyperbolic_range_eV": 0.0, "absorption_of_a_small_sphere_in_water_um2_per_um3": {"400 to 700 nm": 15, "700 to 1350 nm": 5.6}, "mean_interband_ε2_from_800_to_2500_nm": 42}, "structure": {"cell": {"a": 4.407, "c": 21.385}, "sites": [["Mg", "3a", 0, 0, 0], ["Mg", "6c", 0, 0, 0.2534], ["Ta", "3b", 0, 0, 0.5], ["Rh", "6c", 0, 0, 0.1277], ["Rh", "6c", 0, 0, 0.3789]], "relaxed_in": "r²SCAN", "starting_structure": "a guess, made by putting other elements into another crystal's structure, and relaxing or resizing it with learned potentials"}, "ground_state": {"method": "r²SCAN", "program": "dft", "energy_above_hull_meV_per_atom": 0, "magnetic_order": "none"}, "notes_on_the_results": {"notes": ["The free electrons' plasma energy is 3.97 eV (4.2 across c and 3.6 along c). The plasmon is given for light polarised across c, where the crystal conducts best. That polarisation's ε₁ first rises through zero at 1.52 eV, but with an ε₂ of 20 that is too damped to count as a plasmon. The lowest zero that is sharp, or has little loss, is the plasmon at 16.03 eV.", "Up to 8 eV, the mean ε₂ of the transitions between bands has a local peak of 82 at 0.6 eV. For light polarised across c, the ε₂ of the transitions between bands is already over 1 at 0.3 eV, the lowest energy that is looked at, so no onset is given. A clear window, in which it stays under 1 just above the plasmon, is looked for only where the plasmon lies under 5 eV.", "At 633 nm, by axis, ε is −2.9 + 19i across c and 2.1 + 22i along c. Depending on the polarisation, it reflects 56% across c and 54% along c, a contrast of 3 points by the unrounded values.", "The absorption of a small sphere of it in water has no strong, clear peak between 0.5 and 5 eV, but rises to 52 μm² per μm³ by 5 eV. The sphere's plasmon needs ε₁ near −3.5 and a small ε₂.", "From 1.76 eV to 2.19 eV, ε₁ is negative for one polarisation and positive for another, and that is the widest of several such stretches. But to count as hyperbolic it has to be larger in size than ε₂ in both, and no such range is 0.05 eV wide. Within that stretch it comes nearest at 2.07 eV, where ε is −1.9 + 17i across c and 2.3 + 21i along c.", "The remaining notes are on the crystal's structure and ground state.", "Learned potentials relaxed some other structures of this formula and put them higher, and DFT didn't calculate them, so one may still be lower."]}, "run_times": {"this_property": ["r²SCAN single point with independent-particle optics (8 atoms, 500 k-points, 118 bands, k·p interpolation between the k-points): 94 s on 4 vCPUs (Intel Xeon)."]}}